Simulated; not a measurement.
{"formula": "TiGeTe6", "space_group": "C2/m", "property": "doping limits", "method": {"name": "r²SCAN+rVV10 supercells of the charged native defects, at one k-point, corrected for their size, and set against HSE06's band edges", "program": "VASP 6.6.1, with our DFT code for the band edges and the permittivity, and pydefect 0.10.1 for the correction", "known_error": "Where two crystals' limits differed by 0.75 eV or more, the one with the lower value had reached the higher measured carrier density in 26 of 26 p-type pairs, mostly against three oxides, and 36 of 47 n-type ones, and in wide gaps the limits can be too hopeful by 0.7 eV or more."}, "notes": ["A limit is the Fermi level at which the first of these native defects costs nothing, and says nothing of whether a dopant dissolves or is shallow."], "caution": "The crystal's structure or ground state is in some doubt; see the notes after the results.", "structure": {"cell": {"a": 14.289, "b": 3.916, "c": 17.631, "beta": 104.96}, "sites": [["Ti", "4i", 0.2357, 0, 0.2598], ["Ge", "4i", 0.2203, 0, 0.4066], ["Te", "4i", 0.0893, 0, 0.1163], ["Te", "4i", 0.1281, 0, 0.6545], ["Te", "4i", 0.1831, 0, 0.8202], ["Te", "4i", 0.3456, 0, 0.9812], ["Te", "4i", 0.3746, 0, 0.5361], ["Te", "4i", 0.4149, 0, 0.7459]], "relaxed_in": "r²SCAN+rVV10", "starting_structure": "a calculated one from the Materials Project"}, "values": {"host_band_gap_eV": 0.56, "p_type_limit_above_valence_band_eV": -0.23, "n_type_limit_below_conduction_band_eV": -0.06, "growth_for_these_limits": "the best for each doping"}, "ground_state": {"method": "r²SCAN+rVV10", "program": "our DFT code", "energy_above_hull_meV_per_atom": 0, "magnetic_order": "none"}, "notes_on_the_results": {"notes": ["The limits are from vacancies of Ti, Ge and Te; interstitial Ti, Ge and Te; the antisites Ti on Ge, Ti on Te, Ge on Ti, Ge on Te, Te on Ti and Te on Ge. Of the sites of Te, only three were calculated. Net charges are in brackets, with any spin. The elements' usual charges are no guide here, so each is taken with its electrons paired at growing charges of both signs, up to one that is too great for it, and beyond 4 only as far as its ions' full charges lead. Unpaired electrons are tried where one of those states has a level for them. A listed state needn't be the defect's stable one anywhere in the gap, and at a high charge may include carriers that the host traps beside it. A defect that rebuilds its bonds in a way that wasn't calculated may cost less, which would make a limit too hopeful. The supercell has 80 atoms, and its images lie 12.1 Å apart. There, at one mean-value k-point, away from Γ, VASP relaxed 194 defect structures with PBEsol, and then, with r²SCAN+rVV10, each defect's best at each charge that it held. A relaxation stops, often at its first step in the second functional, once it is predicted to gain under 4 meV more in the first or 8 meV in the second, and that gain is counted. One that runs out of steps may have up to 50 meV left. The size correction (after Kumagai and Oba) uses a static permittivity of 9 to 66 by axis, from our DFT code's perturbation theory with r²SCAN. That functional gives this crystal a direct gap of only 0.53 eV, so the permittivity is a rough one, from a coarse k-mesh that avoids the points of high symmetry.", "Aligned by the mean electrostatic potential, HSE06's valence-band top lies 0.06 eV below r²SCAN+rVV10's, and its conduction-band bottom 0.12 eV above r²SCAN+rVV10's, whose gap is 0.38 eV with the supercell's settings. These values leave out spin–orbit coupling, which narrows the ground state's gap by 0.05 eV. The chemical potentials are bounded by the crystal's competing phases, calculated in our DFT code with r²SCAN+rVV10 at 0 K. Any lower form of its own formula is ignored.", "p-type limit: −0.23 eV, counted from the valence-band top into the gap, and so inside the band. Only with the Fermi level there would the Te vacancy (2+) cost nothing. By HSE06's edges that is too near the edge to tell whether p-type doping is hindered. This is in the growth that favours p-type doping most, with chemical potentials, counted from the elements at 0 K, of −2.59 eV for Ti, −0.14 eV for Ge and 0.00 eV for Te, in equilibrium with elemental Te and solid GeTe from Alexandria.", "In that growth, with the Fermi level at the valence-band top, the formation energies, in the order in which the donors would pin it, are 0.47 eV for the Te vacancy (2+), 0.72 eV for Te on Ge (2+), 0.93 eV for interstitial Ge (2+), 2.43 eV for interstitial Ti (4+), 0.63 eV for the Te vacancy (+, spin 1/2), 2.80 eV for interstitial Ge (4+), 2.14 eV for interstitial Ti (3+, spin 1/2), 1.47 eV for Ti on Te (2+), 1.55 eV for Te on Ti (2+), 1.68 eV for interstitial Te (2+), 1.71 eV for Ti on Ge (2+), 2.06 eV for interstitial Ti (2+), 1.33 eV for Ti on Ge (+, spin 1/2), 1.43 eV for Te on Ti (+, spin 1/2), 1.48 eV for Ti on Te (+, spin 1/2) and 2.17 eV for interstitial Ti (+, spin 1/2). Where a defect costs more at a greater charge, by these energies it never takes that charge with the Fermi level in the gap. Around the Te vacancy (2+), its 3 nearest Te (at first 2.91 to 3.17 Å away) move about 0.1 Å outwards.", "n-type limit: −0.06 eV, counted from the conduction-band bottom into the gap, and so inside the band. Only with the Fermi level there would the Te vacancy (2−) cost nothing. By HSE06's edges that is too near the edge to tell whether n-type doping is hindered. This is in the growth that favours n-type doping most, with chemical potentials, counted from the elements at 0 K, of −2.49 eV for Ti, −0.24 eV for Ge and 0.00 eV for Te, in equilibrium with elemental Te and solid TiTe₂ from the Materials Project.", "In that growth, with the Fermi level at the conduction-band bottom, the formation energies, in the order in which the acceptors would pin it, are 0.11 eV for the Te vacancy (2−), 0.51 eV for the Te vacancy (4−), 0.34 eV for the Ge vacancy (2−), 0.37 eV for Ge on Te (2−), 0.70 eV for the Ti vacancy (3−, spin 1/2), 0.94 eV for the Ti vacancy (4−), 0.73 eV for Ge on Te (3−, spin 1/2), 1.05 eV for Ge on Te (4−), 1.06 eV for Te on Ge (4−), 1.61 eV for Te on Ge (6−), 1.78 eV for Te on Ti (6−), 1.59 eV for Te on Ti (5−, spin 1/2), 0.66 eV for the Ti vacancy (2−), 0.67 eV for Ge on Ti (2−), 1.46 eV for Te on Ti (4−), 0.79 eV for Te on Ge (2−), 1.60 eV for Ti on Ge (4−), 1.75 eV for Ti on Te (4−), 1.98 eV for interstitial Ge (4−), 1.21 eV for interstitial Ge (2−), 1.27 eV for Te on Ti (2−), 0.70 eV for Ge on Te (−, spin 1/2), 1.41 eV for Ti on Ge (2−), 3.08 eV for interstitial Ti (4−), 0.85 eV for Ge on Ti (−, spin 1/2), 1.85 eV for Ti on Te (2−), 1.45 eV for Ti on Ge (−, spin 1/2), 2.91 eV for interstitial Te (2−) and 2.99 eV for interstitial Ti (2−). Where a defect costs more at a greater charge, by these energies it never takes that charge with the Fermi level in the gap. For interstitial Te (4−) there is only a rough estimate from PBEsol, by which it would pin the Fermi level later. Around the Te vacancy (2−), its nearest Ti (at first 2.84 Å away) moves about 0.1 Å outwards, and its 4 nearest Te (at first 2.91 to 3.13 Å away) move about 0.1 Å inwards.", "The Ti vacancy (2+), the Ti vacancy (+), the Ge vacancy (2+), the Ge vacancy (+), the Te vacancy (4+), the Te vacancy (3+), interstitial Ge (3+), interstitial Te (4+), interstitial Te (+), Ti on Ge (4+), Ti on Ge (3+), Ti on Te (4+), Ti on Te (6+), Ti on Te (3+), Ti on Te (5+), Ge on Ti (2+), Ge on Ti (+), Ge on Te (2+), Ge on Te (4+), Ge on Te (+), Ge on Te (3+), Te on Ti (4+), Te on Ti (3+), Te on Ge (4+) and Te on Ge (3+) are left out, since each doesn't hold that charge here, and takes electrons from the valence band or from distant atoms. The Ge vacancy (4−), the Ge vacancy (3−), Ge on Ti (4−) and Ge on Ti (3−) are left out, since each doesn't hold that charge here, and gives electrons to the conduction band or to distant atoms. Whether a defect holds a charge was tested only in PBEsol or r²SCAN, so a state that is left out might be held with the Fermi level between r²SCAN's band edge and HSE06's. Both limits lie beyond r²SCAN's own band edges, so such a state could pin the Fermi level sooner. A hole or an electron in a wide orbital that is made of a band's own states is taken to move with that band's edge from r²SCAN to HSE06. The formation energies above include that change, which is 0.06 eV for the Te vacancy (+, spin 1/2), 0.06 eV for interstitial Ti (3+, spin 1/2), 0.12 eV for interstitial Te (2+), 0.12 eV for Ti on Ge (2+), 0.12 eV for Te on Ti (2+), 0.06 eV for Te on Ti (+, spin 1/2), 0.06 eV for the Ti vacancy (3−, spin 1/2), 0.24 eV for Ge on Te (4−), 0.06 eV for Ge on Te (−, spin 1/2) and 0.12 eV for Ge on Te (3−, spin 1/2).", "The remaining notes are on the crystal's structure and ground state.", "In r²SCAN+rVV10, a gap as narrow as this crystal's is often half the real one, or less."]}, "run_times": {"this_property": ["Our DFT code, r²SCAN single point (16 atoms, 24 k-points): 12 s on 4 vCPUs (AMD EPYC).", "Our DFT code, r²SCAN single point (16 atoms, 90 k-points): 7 s on 16 vCPUs (AMD EPYC).", "Our DFT code, r²SCAN single point with band energies, 4 runs (16 atoms, 60 k-points): from 11 s (bands at 11 k-points) to 37 s (bands at 88 k-points) on 16 vCPUs (AMD EPYC), summing to 91 s.", "Our DFT code, HSE06 single point with band energies (16 atoms, 40 k-points, bands at 9 k-points): 6.9 min on 32 vCPUs (AMD EPYC).", "Our DFT code, HSE06 single point (16 atoms, 40 k-points): 4.3 min on 32 vCPUs (AMD EPYC).", "Our DFT code, r²SCAN single point with band energies (16 atoms, 48 k-points, bands at 4 k-points): 25 s on 4 vCPUs (AMD EPYC).", "Our DFT code, r²SCAN DFPT permittivity and Born charges with their ground state (16 atoms, 24 k-points): 7.0 min on 16 vCPUs (AMD EPYC).", "Our DFT code, r²SCAN DFPT Γ-point phonons with their ground state (16 atoms, 24 k-points): 36 min on 16 vCPUs (AMD EPYC).", "pydefect, finite-size charge corrections, 242 runs: 2 to 4 s each on 4 vCPUs, summing to 12 min.", "Its runs, timed or not, include those on the perfect crystal, and any on an element, but not those behind its hull of competing phases."]}}